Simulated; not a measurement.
{"formula": "Bi2Te3", "space_group": "R-3m", "property": "relaxed structure and ground state", "method": {"name": "PBEsol", "program": "dft", "in_general": "The crystal is relaxed with density functional theory in a plane-wave PAW code, using PBEsol, a GGA functional, with spin. DFT starts from a learned potential's guess (PET-MAD or PET-OMat) where that lies near the starting structure, and from the starting structure too where the guess goes far. A few collinear magnetic orders are tried wherever a moment survives, and the relaxation keeps the starting symmetry unless such an order lowers it. All this is at 0 K, for perfectly ordered crystals, without zero-point energy, spin–orbit coupling, a Hubbard U or long-range dispersion forces.", "caveats": ["Spin–orbit coupling, which is left out, may narrow or close this gap. In our tests on 266 insulators with bismuth, pooled over methods from PBE and r²SCAN to hybrids and G₀W₀, it took 0.45 eV off the gap in the median, and up to 1.7."]}, "values": {"volume_Å3_per_atom": 33.65, "density_g_per_cm3": 7.9, "formation_energy_eV_per_atom": -0.222, "band_gap_eV": 0.23, "least_direct_gap_eV": 0.23, "magnetic_order": "none"}, "structure": {"cell": {"a": 4.377, "c": 30.418}, "sites": [["Bi", "6c", 0, 0, 0.3997], ["Te", "3a", 0, 0, 0], ["Te", "6c", 0, 0, 0.2104]], "relaxed_in": "PBEsol", "starting_structure": "a measured one from the Crystallography Open Database", "before_relaxation": {"space_group": "R-3m", "cell": {"a": 4.395, "c": 30.44}, "sites": [["Bi", "6c", 0, 0, 0.4005], ["Te", "3a", 0, 0, 0], ["Te", "6c", 0, 0, 0.2097]]}}, "measured": ["Measured at an unlisted temperature: a = 4.395 Å and c = 30.440 Å (Feutelais et al., Materials Research Bulletin, 1993; COD 9012064). The relaxed volume is 0.9% smaller. In the measured cell, the relaxed fractional coordinates put every atom within 0.03 Å of its measured place."], "notes_on_the_results": {"notes": ["Relaxed Bi₂Te₃: space group R-3m, 5 atoms in the primitive cell, 33.65 Å³ per atom, 7.90 g/cm³", "Neighbours: Bi has 6 Te (3 at 3.06 and 3 at 3.23 Å) [BiTe₆ octahedron, angles 85 to 92°]. Te1 has 6 Bi at 3.23 Å. Te2 has 3 Bi at 3.06 Å.", "The strongest bonds, judged by their lengths, form layers, and the shortest contact between those is Te–Te at 3.67 Å.", "DFT ends in this structure both from the starting structure and from a learned potential's guess.", "Formation energy: −0.222 eV per atom, from rhombohedral Bi (space group R-3m) and trigonal Te (space group P3_121).", "Magnetism: no moments survive from a start with parallel spins.", "Band gap (PBEsol): 0.23 eV, direct, at Γ. Spin–orbit coupling, which is left out, may narrow or close this gap. In our tests on 266 insulators with bismuth, pooled over methods from PBE and r²SCAN to hybrids and G₀W₀, it took 0.45 eV off the gap in the median, and up to 1.7."]}, "run_times": {"this_calculation": ["PBEsol single point, 4 runs (5 atoms): from 2 s (100 k-points, light settings) to 5 s (100 k-points, spin-polarised, light settings) on 4 vCPUs (Intel Xeon), summing to 16 s.", "PBEsol relaxation, 5 runs (5 atoms): from 7 s (64 k-points, 5 steps) to 40 s (121 k-points, 9 steps) on 4 vCPUs (Intel Xeon), summing to 1.8 min.", "PBEsol single point with band energies, 3 runs (5 atoms, 144 k-points): from 2 s (bands at 3 k-points) to 6 s (bands at 94 k-points) on 4 vCPUs (Intel Xeon), summing to 11 s.", "Together these used 8.9 vCPU-minutes."]}}